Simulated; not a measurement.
{"formula": "MnPd4In", "space_group": "C2/m", "property": "magnetic ground state among collinear orders", "method": {"name": "r²SCAN", "program": "dft", "known_error": "On metals of V to Ni other than oxides and halides in our tests, it told rightly whether a magnet has a net moment or is an antiferromagnet in 82 of 96, made strong magnets' net moments 14% too large on average, and gave moments to 13 of 22 that have no magnetic order. Its competing phases and elements may have used any of our builds. Put on one zero, their energies agreed within 0.13 meV per atom in nine of ten, but about one magnetic run in fifty ended in another state."}, "notes": ["The moments are spins alone, and a site's is that within a sphere whose radius is about 0.4 of its atom's shortest bond.", "A label such as Pd1 counts that element's sites, in the structure's order.", "Plain r²SCAN's moments in the antiferromagnetic metals that we tested were about right where the measured ones are large, but 1 to 2 μB too high where those are about 2 μB or less. Plain r²SCAN also gives moments, small or large, to many metals that have no magnetic order."], "caution": "Some of these results are doubtful; see the notes after them.", "structure": {"cell": {"a": 9.085, "b": 3.754, "c": 5.826, "beta": 108.78}, "sites": [["Mn", "2a", 0, 0, 0], ["Pd", "4i", 0.3349, 0, 0.1626], ["Pd", "4i", 0.339, 0, 0.6748], ["In", "2c", 0, 0, 0.5]], "relaxed_in": "r²SCAN", "starting_structure": "a calculated one from the Alexandria database"}, "values": {"magnetic_order": "antiferromagnetic", "kind_of_order_is_decided_in_this_method": true, "net_moment_μB_per_formula_unit": 0.0, "site_moments_μB": {"Mn": [4.16, -4.16], "Pd1": [0.06, -0.06], "Pd2": [0.12, -0.12]}, "list_of_orders": [{"order": "the ground state's order (spins opposed in none of the Mn–Mn pairs at 3.72 Å, all at 4.94 Å and none at 5.85 Å)", "energy_meV_per_magnetic_atom": -28}, {"order": "spins opposed in none of the Mn–Mn pairs at 3.72 Å, all at 4.94 Å and all at 5.85 Å", "energy_meV_per_magnetic_atom": -23}, {"order": "parallel spins", "energy_meV_per_magnetic_atom": 0}, {"order": "spins opposed in half of the Mn–Mn pairs at 3.72 Å, 3/4 at 4.94 Å and all at 5.85 Å", "energy_meV_per_magnetic_atom": 8.4}, {"order": "spins opposed in all of the Mn–Mn pairs at 3.72 Å, half at 4.94 Å and all at 5.85 Å", "energy_meV_per_magnetic_atom": 24}]}, "ground_state": {"method": "r²SCAN", "program": "dft", "energy_above_hull_meV_per_atom": 52}, "notes_on_the_results": {"notes": ["By their coarse meshes of k-points, the list's energies can be several meV off.", "Spins are parallel out to 3.75 Å, and opposed in all of the Mn–Mn pairs at 4.92 Å and in none at 5.83 Å. The spins form alternating (100) layers, 4.3 Å apart.", "This is the lowest state found from seven collinear starts. The list's distances and energies, per Mn, are from rougher runs with fewer k-points, on the structure relaxed from parallel spins. With the two compared states relaxed and with the full k-points, this state lies 32 meV per Mn below parallel spins. The list leaves out further states, from +32 up."]}}